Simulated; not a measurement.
{"formula": "TaMoS4", "space_group": "Cmm2", "property": "effective masses", "method": {"name": "r²SCAN+rVV10 without spin–orbit coupling or phonons, as the bare bands' conductivity masses, averaged over each edge's carriers at 300 K", "program": "The DFT code and BoltzTraP2 26.3.1", "known_error": "Our tests don't cover masses that fail their checks, or that are from a gap under 0.1 eV."}, "notes": ["Carrier masses, by BoltzTraP2 on the DFT code's bands in r²SCAN+rVV10 without spin–orbit coupling, whose gap is 0.08 eV. They are averaged over the carriers in all of a band edge's valleys at 300 K, with one relaxation time, and over magnetic domains. The figures in these notes are only a guide, and aren't given as values.", "The remaining notes are on the crystal's structure and ground state.", "r²SCAN+rVV10 can choose the wrong magnetic order, or give one to a crystal that really has none."], "caution": "Some of these results are doubtful; see the notes after them.", "structure": {"cell": {"a": 3.268, "b": 12.354, "c": 5.647}, "sites": [["Ta", "2a", 0, 0, 0], ["Mo", "2b", 0, 0.5, 0.4913], ["S", "4e", 0, 0.1235, 0.6582], ["S", "4e", 0, 0.3737, 0.1638]], "relaxed_in": "r²SCAN+rVV10", "starting_structure": "a calculated one from the Open Quantum Materials Database"}, "values": {"electron_mass_mₑ": null, "hole_mass_mₑ": null}, "ground_state": {"method": "r²SCAN+rVV10", "program": "dft", "energy_above_hull_meV_per_atom": 14, "magnetic_order": "antiferromagnetic"}, "notes_on_the_results": {"notes": ["Electrons: 0.69 mₑ along c, 0.93 along a and 2.37 along b, with a harmonic mean of 1.02. Within the layers the mass runs from 0.69 mₑ along c to 0.93 along a, with a harmonic mean of 0.79. Their density-of-states mass, with all bands and valleys, is 1.51 mₑ. At the edge's own wavevector, the next band of its spin lies 2.02 eV higher. Among the states within 0.1 eV of the edge, that vertical distance falls to about 1.81 eV.", "Holes: 0.69 mₑ along a, 0.70 along c and 9.80 along b, with a harmonic mean of 1.01. Within the layers the mass runs from 0.69 mₑ along a to 0.70 along c, with a harmonic mean of 0.69. Their density-of-states mass, with all bands and valleys, is 3.74 mₑ. At the edge's own wavevector, the next band of its spin lies 0.45 eV lower. Among the states within 0.1 eV of the edge, that vertical distance falls to about 0.23 eV.", "The magnetic cell is twice as large as the crystal's primitive cell. That folds the bands, so the next band can be the same one, brought from another wavevector.", "With a gap under 0.1 eV the masses are unsure, since a slight error in the levels could close it, or change a light mass greatly.", "The remaining notes are on the crystal's structure and ground state.", "Another structure of this formula, one from the Materials Project in space group Pm, lies 6 meV per atom below the crystal.", "In r²SCAN+rVV10, a gap as narrow as this crystal's is often half the real one, or less."]}, "run_times": {"this_property": ["r²SCAN+rVV10 single point with band energies, 7 runs (12 atoms, 480 k-points, spin-polarised): from 25 s (bands at 1 k-point) to 1.9 min (bands at 320 k-points) on 16 vCPUs, summing to 6.3 min.", "BoltzTraP2, band interpolation and Boltzmann transport (12 atoms, 8 bands, 661 irreducible k-points): 31 s on 4 vCPUs (Intel Xeon).", "Together these used 1.7 vCPU-hours."]}}